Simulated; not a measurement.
{"material": "HfO2 with Sc on 3.12% of the cation sites and P on 3.12% of the cation sites, stress-free", "series": ["HfO2 with 1 Sc on cation sites and 1 X on cation sites, in a cell of 32 formula units, stress-free: the element X changes", "Fluorite oxides with 1 Sc on cation sites and 1 P on cation sites, in a cell of 32 formula units, stress-free: the host changes", "HfO2 with 1 X on cation sites and 1 P on cation sites, in a cell of 32 formula units, stress-free: the element X changes", "HfO2 with n Sc on cation sites and n P on cation sites, in a cell of 32 formula units, stress-free: the number n changes"], "method": "Plane-wave PAW DFT in our DFT code, with static nuclei, in a neutral periodic cell of 32 formula units, Hf30ScPO64. Structures were searched with the learned potential PET-MAD, which also proposed the steps, and relaxed on r²SCAN+rVV10's forces at the k-point (¼, ¼, ¼). Values in r²SCAN, PBEsol and LDA are each relaxed again in that functional, on its own lattice, and HSE06's are single points on the r²SCAN+rVV10 structures. Energies, gaps and charges are taken on four k-points that include Γ, after a search for lower electronic states, which also tries spin in the main method, and in the others if the gap is narrow. A gap is between the last filled and the first empty level there, a defect's included. The smooth cutoff is centred at 570 eV, or 510 eV in HSE06. The cell's edges are free and its angles held. The polar phase's long axis is a, its polar and spacer layers alternate along b, and its polar axis is c. Space groups are those of the pure oxides. The starting state was tested for a plateau by relaxing its atoms further, towards 0.001 eV/Å, and then its cell if they moved, and any fall of over 0.5 meV per formula unit was kept. The reversed states and any minimum on a route weren't tested so. The cations are in one fixed quasi-random arrangement. Coordinations are Hoppe's effective ones, with their weighted bond lengths. The dopants' and vacancies' sites aren't searched again in the reversed state, so it can differ in energy. Uniform reversal is a climbing elastic band on which the rows of anions along c are held in step, as is the ions' net shift along a and b. The atoms are otherwise free. A barrier is its top over the starting state. That top wasn't tested for a second unstable direction, so a lower way may lie beside it. The polarisation is half the charge that a reversal moves along c, by Berry phases. Those phases, and the images' and the reversed state's energies, are at (¼, ¼, ¼). The steepest slope is the field along c at which the band's own path would run downhill throughout. Nothing is relaxed in a field, so it only estimates the intrinsic coercive field. Real films switch by nuclei and moving walls, at lower fields. The free path holds no atoms, and its barrier depends on the cell's size. It was searched with PET-MAD, on which its way between the saddles rests. The other methods have only the saddle that is highest in the main one.", "known_errors": ["The checks against measurements give mean differences, for r²SCAN+rVV10 unless another method is named. Our marks were set beforehand. A value's is in brackets, and changes between compositions or stresses have to be within 50% of their size, with 80% going the right way.", "The polarisation by the tetragonal route, against spontaneous ones inferred from Y-doped HfO2 films: 12% off on 3 values (mark 20%). This met our marks.", "That polarisation, against √3 times the remanent one of (111) HfO2 films with Ce, Y or Zr: 2.1 times as large on 5 values (mark 20%); the changes are 46% off; 2 of 2 go the right way. This missed our marks. A remanent value counts only the part of a film that is polar and switches.", "The steepest slope of a uniform reversal's energy against its polarisation, on the route where it's least, against the coercive fields along c of (111) HfO2 films with Ce, Y or Zr: 7.7 times as large on 5 values (mark 50%). This missed our marks. Films switch by nuclei and moving walls.", "Barriers have no measured values. Other dopants weren't checked, nor the effects of vacancies or strain.", "VASP's r²SCAN+rVV10 differs by 4% on 22 barriers (of 74 meV per formula unit on average).", "In undoped crystals, on 24 barriers (of 106 meV per formula unit on average), the differences from the RPA are 5% for r²SCAN+rVV10, 7% for r²SCAN, 5% for PBEsol, 9% for LDA and 12% for HSE06.", "The free path is searched twice, the second time harder, and the lower sound one is kept. ", "Our DFT code warns that the Berry phases' mesh is coarse, but 2×2×4 k-points changed 15 polarisations by 0.3% at most.", "Another quasi-random arrangement of the dopants changed 48 uniform barriers by 11% on average, and 37 meV per formula unit at most."], "starting_state": {"r²SCAN+rVV10": {"a_b_c_A": [5.238, 5.017, 5.051], "volume_per_cation_site_A3": 33.18, "by_element": {"Sc": {"coordination": 6.5, "bond_A": 2.159, "bader_charge_e": 2.13}, "Hf": {"coordination": 6.6, "bond_A": 2.124, "bader_charge_e": 2.73}, "P": {"coordination": 4.0, "bond_A": 1.57, "bader_charge_e": 3.83}, "O": {"coordination": 3.2, "bond_A": 2.088, "bader_charge_e": -1.37}}, "mean_anion_shifts_from_fluorite_A": {"tetragonal_along_a": 0.359, "polar_along_c": 0.258, "antipolar_along_c": 0.297}}, "gap_eV": {"r²SCAN+rVV10": 4.74, "HSE06": 5.9}}, "uniform_reversal": {"by the tetragonal structure": {"motion": "The threefold oxygens go back through their fluorite sites, and the same layers end polar.", "polarisation_uC_per_cm2": {"r²SCAN+rVV10": 48.5, "r²SCAN": 46.2, "PBEsol": 48.9, "LDA": 51.7}, "steepest_slope_as_a_field_there_and_back_MV_per_cm": {"r²SCAN+rVV10": [50.6, 28.4], "r²SCAN": [52.5, 32.4], "PBEsol": [46.0, 24.8], "LDA": [46.1, 21.2]}, "r²SCAN+rVV10": {"tetragonal_minimum": "a distorted one, in which only 57% of the Hf and Zr that could have eight bonds keep them", "anions'_mean_travel_against_the_cations_A": 0.519, "effective_charge_of_an_anion_over_that_travel_e": -1.94, "images": {"charge_switched_uC_per_cm2": [0.0, 5.5, 9.2, 12.8, 17.7, 23.0, 29.0, 34.9, 41.3, 47.3, 52.1, 60.5, 71.0, 77.6, 84.4, 90.8, 97.0], "largest_force_left_eV_per_A": 0.07}}, "top": {"r²SCAN+rVV10": {"a_b_c_A": [5.237, 5.026, 5.055], "volume_per_cation_site_A3": 33.26, "by_element": {"Sc": {"coordination": 6.5, "bond_A": 2.159, "bader_charge_e": 2.14}, "Hf": {"coordination": 6.6, "bond_A": 2.124, "bader_charge_e": 2.73}, "P": {"coordination": 3.0, "bond_A": 1.53, "bader_charge_e": 3.63}, "O": {"coordination": 3.2, "bond_A": 2.095, "bader_charge_e": -1.37}}, "mean_anion_shifts_from_fluorite_A": {"tetragonal_along_a": 0.353, "polar_along_c": 0.233, "antipolar_along_c": 0.276}}, "gap_eV": {"r²SCAN+rVV10": 4.34, "HSE06": 5.47}}}, "with the layers changing roles": {"motion": "The spacer layers turn polar as the polar ones turn into spacers. Halfway is the Pbcn structure, or the tetragonal one where the antipolar shift vanishes.", "HSE06_along_the_band": {"about": "The r²SCAN+rVV10 top is image 8, where the start is 0. HSE06 was run on each inner image whose r²SCAN+rVV10 energy over the start is positive and exceeds 80% of HSE06's at that top, and its highest counts as its top. Its own path wasn't relaxed."}, "another_way": "In r²SCAN+rVV10 this band keeps an antipolar shift halfway, as the Pbcn structure does. A second band to the same state, begun by the tetragonal structure, has a barrier of 48.8 meV per formula unit. So this route's other values aren't for the lowest way to that state. It's also under the other routes' barriers to reversal.", "polarisation_uC_per_cm2": {"r²SCAN+rVV10": 48.6, "r²SCAN": 46.6, "PBEsol": 49.0, "LDA": 51.7}, "steepest_slope_as_a_field_there_and_back_MV_per_cm": {"r²SCAN+rVV10": [17.1, 18.8], "r²SCAN": [15.4, 18.2], "PBEsol": [16.2, 21.1], "LDA": [18.2, 17.3]}, "antipolar_shift_near_halfway_A": {"r²SCAN+rVV10": 0.39, "r²SCAN": 0.39, "PBEsol": 0.39, "LDA": 0.37}, "r²SCAN+rVV10": {"anions'_mean_travel_against_the_cations_A": 0.52, "effective_charge_of_an_anion_over_that_travel_e": -1.94, "images": {"charge_switched_uC_per_cm2": [0.0, 8.9, 29.7, 37.9, 41.4, 55.2, 61.4, 69.2, 78.0, 87.7, 97.3], "largest_force_left_eV_per_A": 0.06}}, "top": {"r²SCAN+rVV10": {"a_b_c_A": [5.579, 4.965, 5.13], "volume_per_cation_site_A3": 35.53, "by_element": {"Sc": {"coordination": 5.9, "bond_A": 2.099, "bader_charge_e": 2.14}, "Hf": {"coordination": 5.7, "bond_A": 2.078, "bader_charge_e": 2.73}, "P": {"coordination": 4.0, "bond_A": 1.576, "bader_charge_e": 3.81}, "O": {"coordination": 2.7, "bond_A": 2.044, "bader_charge_e": -1.37}}, "mean_anion_shifts_from_fluorite_A": {"tetragonal_along_a": 0.526, "polar_along_c": -0.072, "antipolar_along_c": 0.328}}, "gap_eV": {"r²SCAN+rVV10": 4.91, "HSE06": 6.01}}}, "across the cation planes": {"motion": "The threefold oxygens go on through a plane of cations, by the Pbcm structure. That moves charge the opposite way to the other two routes.", "polarisation_uC_per_cm2": {"r²SCAN+rVV10": 74.4, "r²SCAN": 75.7, "PBEsol": 74.1, "LDA": 73.7}, "steepest_slope_as_a_field_there_and_back_MV_per_cm": {"r²SCAN+rVV10": [33.4, 36.6], "r²SCAN": [34.5, 37.4], "PBEsol": [31.7, 34.5], "LDA": [31.9, 32.0]}, "r²SCAN+rVV10": {"anions'_mean_travel_against_the_cations_A": 0.746, "effective_charge_of_an_anion_over_that_travel_e": -2.06, "images": {"charge_switched_uC_per_cm2": [0.0, 6.8, 15.6, 31.2, 51.8, 76.3, 99.2, 119.1, 131.5, 141.8, 148.7], "largest_force_left_eV_per_A": 0.07}}, "top": {"r²SCAN+rVV10": {"a_b_c_A": [5.251, 4.959, 4.976], "volume_per_cation_site_A3": 32.4, "by_element": {"Sc": {"coordination": 5.6, "bond_A": 2.112, "bader_charge_e": 2.11}, "Hf": {"coordination": 6.1, "bond_A": 2.11, "bader_charge_e": 2.72}, "P": {"coordination": 3.9, "bond_A": 1.561, "bader_charge_e": 3.85}, "O": {"coordination": 2.9, "bond_A": 2.064, "bader_charge_e": -1.37}}, "mean_anion_shifts_from_fluorite_A": {"tetragonal_along_a": 0.35, "polar_along_c": 0.631, "antipolar_along_c": 0.63}}, "gap_eV": {"r²SCAN+rVV10": 4.42, "HSE06": 5.5}}}}, "easiest_uniform_route": {"r²SCAN+rVV10": "with the layers changing roles", "note": "r²SCAN+rVV10 counts the second band with the layers changing roles. The other methods have only the first bands."}, "r²SCAN+rVV10_structure_at_the_top_by_the_tetragonal_structure": {"cell_A": [[10.475, 0.0, 0.0], [0.0, 10.052, 0.0], [0.0, 0.0, 10.109]], "fractional_positions": {"Sc": "0.0128 0.0107 0.0039", "Hf": "0.0133 0.0113 0.4968; 0.9863 0.2522 0.2489; 0.9836 0.2441 0.7544; 0.0247 0.5158 0.0149; 0.0046 0.5188 0.5003; 0.9850 0.7467 0.2472; 0.9833 0.7460 0.7551; 0.2299 0.0144 0.2466; 0.2301 0.0005 0.7548; 0.2591 0.2411 0.9927; 0.2654 0.2258 0.5129; 0.2289 0.5079 0.7468; 0.2630 0.7397 0.9975; 0.2516 0.7429 0.4921; 0.5114 0.0089 0.9970; 0.5127 0.0012 0.4954; 0.4929 0.2410 0.2489; 0.4840 0.2411 0.7557; 0.5167 0.5132 0.9939; 0.5250 0.5051 0.5072; 0.4831 0.7481 0.2367; 0.4791 0.7412 0.7409; 0.7386 0.0134 0.2450; 0.7334 0.0114 0.7513; 0.7704 0.2455 0.0003; 0.7679 0.2413 0.5024; 0.7309 0.5136 0.2484; 0.7380 0.5122 0.7551; 0.7675 0.7465 0.9975; 0.7620 0.7504 0.5017", "P": "0.2696 0.4479 0.3118", "O": "0.1377 0.1568 0.1284; 0.1185 0.1535 0.3793; 0.1344 0.1389 0.6297; 0.1195 0.1484 0.8750; 0.0863 0.4230 0.1975; 0.1852 0.4085 0.4303; 0.0704 0.4046 0.6691; 0.1864 0.4136 0.9302; 0.1214 0.6719 0.1153; 0.0994 0.6561 0.3861; 0.1336 0.6429 0.6255; 0.1177 0.6404 0.8711; 0.0660 0.9218 0.1881; 0.1838 0.9178 0.4269; 0.0684 0.9055 0.6707; 0.1806 0.9075 0.9241; 0.3859 0.1219 0.1243; 0.3694 0.1087 0.3765; 0.3874 0.1045 0.6252; 0.3649 0.1070 0.8739; 0.3152 0.3564 0.2018; 0.4114 0.3601 0.4192; 0.3189 0.3369 0.6854; 0.4342 0.3389 0.9400; 0.3995 0.6286 0.1008; 0.3268 0.5860 0.3325; 0.3801 0.6055 0.6002; 0.3691 0.6040 0.8578; 0.3213 0.8556 0.1665; 0.4257 0.8304 0.4192; 0.3164 0.8404 0.6679; 0.4317 0.8475 0.9118; 0.6371 0.1493 0.1268; 0.6145 0.1454 0.3775; 0.6340 0.1445 0.6261; 0.6146 0.1450 0.8777; 0.5657 0.4121 0.1780; 0.6794 0.4033 0.4268; 0.5687 0.4094 0.6829; 0.6866 0.4129 0.9298; 0.6395 0.6474 0.1232; 0.6001 0.6390 0.3716; 0.6361 0.6414 0.6229; 0.6175 0.6493 0.8703; 0.5695 0.9130 0.1723; 0.6776 0.9089 0.4187; 0.5707 0.9047 0.6677; 0.6808 0.9129 0.9264; 0.8850 0.1146 0.1255; 0.8668 0.1111 0.3740; 0.8861 0.1082 0.6249; 0.8629 0.1135 0.8721; 0.8239 0.3504 0.1761; 0.9331 0.3463 0.4274; 0.8192 0.3452 0.6773; 0.9393 0.3457 0.9317; 0.8828 0.6070 0.1313; 0.8540 0.6112 0.3810; 0.8842 0.6101 0.6304; 0.8684 0.6075 0.8804; 0.8193 0.8477 0.1723; 0.9262 0.8487 0.4275; 0.8172 0.8447 0.6764; 0.9309 0.8454 0.9239"}}, "run_times": ["tighter r²SCAN+rVV10 relaxations of the phases in our DFT code, 15 runs (96 atoms): 65 to 123 s each on 8 vCPUs (AMD EPYC 9755).", "one route's r²SCAN+rVV10 relaxations and elastic bands in our DFT code, with starts and steps from PET-MAD, 5 runs (96 atoms): 1,360 to 4,491 s each on 8 vCPUs (AMD EPYC 9755).", "a search for paths with PET-MAD, and its r²SCAN+rVV10 saddles in our DFT code, 2 runs (96 atoms): 1,365 to 1,903 s each on 16 vCPUs (AMD EPYC 9755, Intel Xeon 6975P-C).", "r²SCAN+rVV10 single points in our DFT code, with a search for lower electronic states and Bader charges (96 atoms): 2,396 s on 8 vCPUs (AMD EPYC 9755).", "the phases, bands and saddle relaxed again in r²SCAN, in our DFT code, with steps from PET-MAD (96 atoms): 3,844 s on 8 vCPUs (AMD EPYC 9755).", "tighter r²SCAN relaxations of the phases in our DFT code (96 atoms): 513 s on 8 vCPUs (AMD EPYC 9755).", "r²SCAN single points in our DFT code, with a search for lower electronic states (96 atoms): 1,543 s on 8 vCPUs (AMD EPYC 9755).", "the phases, bands and saddle relaxed again in PBEsol, in our DFT code, with steps from PET-MAD (96 atoms): 2,254 s on 8 vCPUs (AMD EPYC 9755).", "tighter PBEsol relaxations of the phases in our DFT code (96 atoms): 364 s on 8 vCPUs (Intel Xeon 6975P-C).", "PBEsol single points in our DFT code, with a search for lower electronic states (96 atoms): 301 s on 8 vCPUs (AMD EPYC 9755).", "the phases, bands and saddle relaxed again in LDA, in our DFT code, with steps from PET-MAD (96 atoms): 3,424 s on 8 vCPUs (AMD EPYC 9755).", "tighter LDA relaxations of the phases in our DFT code (96 atoms): 178 s on 8 vCPUs (AMD EPYC 9755).", "LDA single points in our DFT code, with a search for lower electronic states (96 atoms): 186 s on 8 vCPUs (AMD EPYC 9755).", "HSE06 single points in our DFT code, with a search for lower electronic states, 2 runs (96 atoms): 86 to 87 s each on one H100.", "r²SCAN+rVV10 single points in our DFT code, with a search for lower electronic states and Berry phases (96 atoms): 3,303 s on 8 vCPUs (AMD EPYC 9755).", "r²SCAN single points in our DFT code, with a search for lower electronic states and Berry phases (96 atoms): 3,288 s on 8 vCPUs (AMD EPYC 9755).", "PBEsol single points in our DFT code, with a search for lower electronic states and Berry phases (96 atoms): 928 s on 8 vCPUs (AMD EPYC 9755).", "LDA single points in our DFT code, with a search for lower electronic states and Berry phases (96 atoms): 690 s on 8 vCPUs (AMD EPYC 9755).", "r²SCAN+rVV10 single points in our DFT code, with a search for lower electronic states, 3 runs (96 atoms): 284 to 495 s each on 8 vCPUs (AMD EPYC 9755, Intel Xeon 6975P-C)."]}